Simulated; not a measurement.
{"formula": "Nb13Ru3", "space_group": "Amm2", "property": "electric field gradients and quadrupole couplings", "method": {"name": "r²SCAN", "program": "dft", "known_error": "In our tests on 74 crystals, 83 quadrupole couplings of various elements lay typically 10% from the measured ones, and within 25% four times in five, though small ones can be far off."}, "notes": ["The gradients are for atoms at rest. Vzz is the tensor's principal value of largest size. A coupling is the size of eQVzz/h, for the isotope's tabulated quadrupole moment Q (Stone, IAEA, INDC(NDS)-0833, 2021). A site's number counts its element's sites in the structure's order."], "caution": "Some of these results are doubtful; see the notes after them.", "structure": {"cell": {"a": 6.499, "b": 9.167, "c": 9.173}, "sites": [["Nb", "2a", 0, 0, 0], ["Nb", "2a", 0, 0, 0.4894], ["Nb", "2b", 0.5, 0, 0.0004], ["Nb", "4c", 0.2528, 0, 0.7461], ["Nb", "4d", 0, 0.2472, 0.2455], ["Nb", "4e", 0.5, 0.2392, 0.2505], ["Nb", "8f", 0.2532, 0.2461, 0.4973], ["Ru", "2b", 0.5, 0, 0.5108], ["Ru", "4c", 0.2462, 0, 0.2443]], "relaxed_in": "r²SCAN", "starting_structure": "a calculated one from the Alexandria database"}, "values": {"sites": {"Nb1": {"Vzz_1e21_V_per_m2": 2.76, "asymmetry": 0.9, "Vzz_axis": "along b", "isotope": "93Nb", "quadrupole_coupling_size_MHz": 21.4, "highest_NQR_line_MHz": 3.32}, "Nb2": {"Vzz_1e21_V_per_m2": 3.91, "asymmetry": 0.67, "Vzz_axis": "along a", "isotope": "93Nb", "quadrupole_coupling_size_MHz": 30.2, "highest_NQR_line_MHz": 4.85}, "Nb3": {"Vzz_1e21_V_per_m2": 1.75, "asymmetry": 0.99, "isotope": "93Nb", "quadrupole_coupling_size_MHz": 13.6, "highest_NQR_line_MHz": 2.07}, "Nb4": {"Vzz_1e21_V_per_m2": -3.05, "asymmetry": 0.01, "Vzz_axis": "along its bonds to Nb and Ru", "isotope": "93Nb", "quadrupole_coupling_size_MHz": 23.6, "highest_NQR_line_MHz": 3.93}, "Nb5": {"Vzz_1e21_V_per_m2": 2.41, "asymmetry": 0.43, "Vzz_axis": "along c", "isotope": "93Nb", "quadrupole_coupling_size_MHz": 18.7, "highest_NQR_line_MHz": 3.06}, "Nb6": {"Vzz_1e21_V_per_m2": 5.41, "asymmetry": 0.11, "Vzz_axis": "at 65° to its shortest bond (to Ru)", "isotope": "93Nb", "quadrupole_coupling_size_MHz": 41.8, "highest_NQR_line_MHz": 6.96}, "Nb7": {"Vzz_1e21_V_per_m2": 5.17, "asymmetry": 0.54, "Vzz_axis": "at 52° to its shortest bond (to Nb)", "isotope": "93Nb", "quadrupole_coupling_size_MHz": 40.0, "highest_NQR_line_MHz": 6.51}, "Ru1": {"Vzz_1e21_V_per_m2": -0.77, "asymmetry": 0.76, "isotope": "101Ru", "quadrupole_coupling_size_MHz": 8.61, "highest_NQR_line_MHz": 2.37}, "Ru2": {"Vzz_1e21_V_per_m2": 7.0, "asymmetry": 0.02, "isotope": "101Ru", "quadrupole_coupling_size_MHz": 77.9, "highest_NQR_line_MHz": 23.4}}}, "ground_state": {"method": "r²SCAN", "program": "dft", "energy_above_hull_meV_per_atom": 29, "magnetic_order": "none"}, "notes_on_the_results": {"notes": ["At Nb1, a coarser mesh of k-points changes the gradient by 10%.", "At Nb2, a coarser mesh of k-points changes the gradient by 7%.", "At Nb3, a coarser mesh of k-points changes the gradient by 13%.", "At Nb4, a coarser mesh of k-points changes the gradient by 6%.", "At Nb5, a coarser mesh of k-points changes the gradient by 6%.", "By Löwdin's projections, Nb2's d orbitals hold 4.31 electrons, and dxy + dx²−y² − (dxz + dyz)/2 − dz² is +0.03, with z along the axis of Vzz; Nb6's d orbitals hold 4.31 electrons, and dxy + dx²−y² − (dxz + dyz)/2 − dz² is −0.02, with z along the axis of Vzz; Nb7's d orbitals hold 4.36 electrons, and dxy + dx²−y² − (dxz + dyz)/2 − dz² is 0.00, with z along the axis of Vzz. These counts move charge from anions to cations, so they compare only between sites with like neighbours, and to about 0.03 electron. A positive imbalance makes Vzz more positive, but uneven p orbitals, which aren't counted, often outweigh it.", "At Ru1 and Ru2, a coarser mesh of k-points may change the gradient by up to a quarter, or by 0.04 × 10²¹ V/m² where it is small.", "Where the asymmetry is near 1, Vzz's sign and axis say little."]}, "run_times": {"this_property": ["r²SCAN single point with electric field gradients, 2 runs (16 atoms): 18 s (320 k-points) and 46 s (700 k-points) on 16 vCPUs.", "r²SCAN single point (16 atoms, 320 k-points): 36 s on 16 vCPUs (Intel Xeon).", "Together these used 27 vCPU-minutes."]}}